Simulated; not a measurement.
{"formula": "K2SnAsO", "space_group": "P2_1/m", "property": "relaxed structure and formation energy", "method": {"name": "r²SCAN+rVV10", "program": "dft"}, "notes": ["A learned potential took the relaxation's first steps, and DFT finished it. No distortion of lower symmetry was looked for, except any that an order of spins or orbitals brings, so the crystal may be unstable against one.", "The values with spin–orbit coupling rest on a further run, with no atom moved. All the others leave it out.", "The hull is built from a list of measured and predicted phases of these elements, in the same method. Most of those were relaxed by a learned potential and then loosely by DFT, which in a few left the potential's cell as it was.", "The states at the Fermi level are averaged over about 0.1 eV.", "A label such as K1 counts that element's sites, in the structure's order.", "Our list of phases has no other structure of this formula, so none was compared."], "caution": "Some of these results are doubtful; see the notes after them.", "structure": {"cell": {"a": 6.668, "b": 5.161, "c": 7.406, "beta": 95.94}, "sites": [["K", "2e", 0.0722, 0.25, 0.4061], ["K", "2e", 0.2013, 0.25, 0.9499], ["Sn", "2e", 0.5857, 0.25, 0.6567], ["As", "2e", 0.5619, 0.25, 0.2846], ["O", "2e", 0.8834, 0.25, 0.7237]], "relaxed_in": "r²SCAN+rVV10", "before_relaxation": {"source": "a calculated one from the Alexandria database", "space_group": "P2_1/m", "cell": {"a": 6.878, "b": 5.31, "c": 8.221, "beta": 102.01}, "sites": [["K", "2e", 0.0328, 0.25, 0.3819], ["K", "2e", 0.2495, 0.25, 0.8992], ["Sn", "2e", 0.6202, 0.25, 0.6417], ["As", "2e", 0.5063, 0.25, 0.2927], ["O", "2e", 0.9191, 0.25, 0.6834]]}}, "values": {"formation_energy_eV_per_atom": -0.994, "energy_above_hull_meV_per_atom": 94, "cohesive_energy_eV_per_atom": 3.24, "band_gap_eV": 0.0, "states_at_fermi_level_per_eV_per_atom": 0.08, "unenhanced_sommerfeld_coefficient_mJ_per_K2_per_mol_of_atoms": 0.18, "density_g_per_cm3": 3.77, "volume_Å3_per_atom": 25.35, "magnetic_order": "none", "formation_energy_with_spin_orbit_eV_per_atom": -0.992, "band_gap_with_spin_orbit_eV": 0.0, "states_at_fermi_level_with_spin_orbit_per_eV_per_atom": 0.08, "dimensions_of_bonding": 3, "is_polar": false, "nearest_neighbours_Å": {"Sn–O": 2.0, "K–O": 2.56, "Sn–As": 2.74}, "neighbours": {"K1": "3 O at 2.78 Å, 2 K at 3.13 Å and 2 As at 3.43 and 3.48 Å [2 more As at 4.09 Å]", "K2": "1 O at 2.56 Å, 3 As (1 at 3.27 and 2 at 3.57 Å), 1 Sn at 3.53 Å and 1 K at 3.57 Å [KOAs₃, with angles of 92, 93 and 172°; 2 more O at 3.62 Å]", "Sn": "1 O at 2.00 Å and 3 As (1 at 2.74 and 2 at 2.81 Å) [SnOAs₃, with angles of 100, 102, 108 and 133°]", "As": "3 Sn (1 at 2.74 and 2 at 2.81 Å) and 5 K at 3.27 to 3.57 Å", "O": "1 Sn at 2.00 Å and 4 K (1 at 2.56 and 3 at 2.78 Å)"}, "shortest_distances_of_other_pairs_Å": {"K–Sn": 3.51, "Sn–Sn": 3.58}, "lowest_mixture_of_other_formulas": [{"formula": "K6Sn3As5", "space_group": "Pmmn", "share_of_atoms": 0.518, "formation_energy_eV_per_atom": -0.57, "structure_is_from": "the Materials Project"}, {"formula": "K2SnO2", "space_group": "P2_12_12_1", "share_of_atoms": 0.222, "formation_energy_eV_per_atom": -1.6, "structure_is_by_analogy": true}, {"formula": "K2Sn2O3", "space_group": "I2_13", "share_of_atoms": 0.156, "formation_energy_eV_per_atom": -1.636, "structure_is_from": "the Materials Project"}, {"formula": "K3AsO3", "space_group": "P2_13", "share_of_atoms": 0.104, "formation_energy_eV_per_atom": -1.764, "structure_is_by_analogy": true}], "energy_above_that_mixture_meV_per_atom": 94}, "notes_on_the_results": {"notes": ["The crystal's relaxation moved far from the starting structure.", "Through its 3 As and 1 O, Sn shares edges with 2 Sn, and corners with 2 Sn (Sn–As–Sn 133°). That count leaves out K.", "The formation energy is relative to bcc K, grey Sn, grey As and O₂ molecules.", "No moments survive from a start with parallel spins."], "on_the_method": {"known_error": "On compounds with a large volume per atom in our tests, it missed measured formation enthalpies by 0.06 eV per atom and volumes by 1.7% on average. Its competing phases and elements may have used any of our builds. Put on one zero, their energies agreed within 0.13 meV per atom in nine of ten, but about one magnetic run in fifty ended in another state."}}, "run_times": {"relaxation_and_ground_state": ["The learned potential PET-MAD, first guess at the structure, which DFT may not use (10 atoms): 8 s on 4 vCPUs (AMD EPYC).", "r²SCAN+rVV10 single point, 2 runs (10 atoms): 8 s (144 k-points, light settings) and 9 s (36 k-points, spin-polarised) on 4 vCPUs (AMD EPYC).", "r²SCAN+rVV10 single point, 2 runs (10 atoms): 5 s (144 k-points, spin-polarised, light settings) and 11 s (360 k-points) on 16 vCPUs (AMD EPYC).", "r²SCAN+rVV10 relaxation, 3 runs (10 atoms): from 9 s (150 k-points, 5 steps) to 18 s (360 k-points, 5 steps) on 16 vCPUs (AMD EPYC), summing to 39 s.", "r²SCAN+rVV10 single point with band energies (10 atoms, 180 k-points, bands at 264 k-points): 7 s on 16 vCPUs (AMD EPYC).", "r²SCAN+rVV10 single point with density of states (10 atoms, 80 k-points, 640-point k-mesh for the density of states): 8 s on 16 vCPUs (AMD EPYC).", "r²SCAN+rVV10+SOC single point with density of states (10 atoms, 80 k-points, 640-point k-mesh for the density of states): 20 s on 16 vCPUs (AMD EPYC).", "Together these used 26 vCPU-minutes."]}}